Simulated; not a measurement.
{"material": "amorphous SiO₂/largely crystalline HfO₂ with an oxide layer of 75% Al and 25% Ga", "family": "dipole layers between amorphous silica and largely crystalline hafnia", "design": {"dopant": "Ga", "codopant": "Al", "share": 75}, "added_cations_1e14_per_cm2": {"Al": 5.44, "Ga": 1.81}, "method": "Learned potentials made this structure. NEP89 quenched the two films, and PET-MAD relaxed them, and then, with every mass set to 25 u, melted the middle of the stack at 5000 K, held it at 3200 K for 4.5 ps, cooled it to 1400 K in 9 ps and then to 100 K, and relaxed it. r²SCAN at 500 eV (PAW, Γ point, dipole correction) then relaxed it for up to 12 steps, towards 0.12 eV/Å. Atoms tagged 0 stayed where the potentials put them, and those tagged 2 moved as one body. The undoped stacks' and crystalline oxides' values were calculated beforehand in the DFT code, with the same PAW files. A threshold shift is the vacuum step of a blank, which is the same stack with a layer of HfO₂, less this stack's.", "check_against_measurements": "This method missed its check: for six elements, differences between mean shifts were 0.32 V off, where 0.25 was allowed and predicting no change gives 0.44. That supports a large change's direction, and not its size. The other quantities are unchecked. Measured with Al alone, in other stacks: +40 mV for each 10¹⁴/cm² (Suarez-Segovia et al., IEEE Electron Device Letters), and +0.12 V for 0.56 nm of its oxide (Zheng et al., IEEE Transactions on Electron Devices, 2022). No measured shift was compared for Ga.", "limits": "There is no silicon channel, gate metal or fixed charge, and the layer was put at the interface by hand. The potentials have no explicit long-range electrostatics. PET-MAD's energies favour large dipoles more than r²SCAN's do, so it probably exaggerates differences between layers. The slab's free faces can set its gap. The melt's height is fixed by an assumed volume for each oxide, which the added thickness mostly repeats.", "note": "This is one small glass. Its step scatters from glass to glass by 0.6 to 1.2 V, depending on the layer, so only the mean of many is a prediction. A state's shares are as the DFT code divides it among the atoms, and another division would give other shares.", "zero_of_the_shifts": "The blank only adds HfO₂ to HfO₂, which should shift nothing, yet its vacuum step lies 0.26 ± 0.05 V from that of the stack with no layer, for an unknown cause. So the zero of these shifts is unsure by about that much, and those from the blank were mostly more negative than the measured ones.", "threshold_shift_of_all_cells_V": {"mean": 0.193, "standard_error": 0.076, "cells": 128, "mean_from_the_stack_with_no_layer": 0.458}, "r2SCAN": {"vacuum_step_hafnia_less_silica_eV": -0.928, "slab_gap_eV": 3.706, "highest_filled_state_shares": {"Si": 0.0, "O": 0.95, "Hf": 0.05, "Al": 0.0, "Ga": 0.0}, "lowest_empty_state_shares": {"Si": 0.0, "O": 0.39, "Hf": 0.58, "Al": 0.0, "Ga": 0.02}, "threshold_shift_V": -1.214, "largest_force_left_eV_per_angstrom": 0.117, "dopants": {"Al": {"effective_coordination_number": 4.35, "oxygen_bond_angstrom": 1.813, "share_of_its_oxygens_on_Si": 0.5, "share_of_its_oxygens_on_Hf": 0.68}, "Ga": {"effective_coordination_number": 4.36, "oxygen_bond_angstrom": 1.91, "share_of_its_oxygens_on_Si": 0.11, "share_of_its_oxygens_on_Hf": 0.89}}, "Si_O_Si_bridges": 41, "oxygens_on_one_Si": 14, "O_O_bonds": 0}, "structure_from_the_learned_potentials": {"cell_angstrom": [10.5, 10.5, 29.0], "elements": "Si Si O O O Si O Si Si O O Si O O Si O O O O O O Si O O Si Si Si Si O O O Si O O O O Si O Si O O O O O Si O O O Si O O Si O Si O O Si O O O Si O Si O O O O O Si O Si O Hf O Hf O O O O O O O O O Hf Hf Hf Hf O O O O O O O Hf Hf Hf O O O O O Hf Hf O O O O Hf O Hf O O O Hf O Hf Hf O Hf O O Hf O O O O Hf Hf Hf O Hf O O O O O Hf O Hf O O O Al Al O Ga Al O O O Al O O Al O O Ga Al O O O O", "tags": "11010011101110000100101101000010011000100000001101111100010111110011101111111111112121212122211211222122222122221212212212121221212111212111122211111111111111111111", "positions_angstrom": [[9.424, 6.137, 11.792], [5.758, 7.562, 9.728], [6.332, 1.3, 5.413], [7.13, 3.402, 14.421], [5.314, 8.679, 8.62], [4.929, 1.329, 6.266], [4.677, 3.552, 13.577], [7.854, 3.58, 10.76], [9.035, 0.934, 11.62], [9.841, 3.925, 7.14], [6.506, 3.578, 11.705], [6.447, 0.203, 14.425], [0.072, 3.834, 13.9], [1.359, 10.039, 5.659], [8.41, 9.022, 7.607], [3.289, 8.158, 5.84], [5.456, 6.79, 6.636], [8.754, 4.711, 11.494], [3.045, 9.826, 7.852], [9.927, 9.384, 7.178], [4.527, 6.659, 10.231], [8.284, 3.799, 7.602], [2.28, 1.039, 10.237], [0.268, 8.805, 13.873], [10.483, 0.13, 6.305], [9.961, 7.476, 14.286], [7.74, 1.018, 6.187], [6.879, 6.454, 7.331], [4.402, 2.863, 6.347], [0.426, 1.409, 7.175], [1.36, 1.499, 13.473], [3.821, 6.833, 6.619], [3.861, 0.31, 5.576], [8.063, 2.416, 17.416], [1.299, 3.251, 11.524], [8.003, 7.577, 7.002], [0.567, 2.962, 7.566], [3.082, 6.84, 8.097], [1.047, 2.061, 10.44], [7.867, 2.301, 7.174], [8.279, 9.181, 9.199], [9.19, 0.723, 5.434], [6.716, 6.516, 8.95], [3.444, 5.372, 5.992], [4.472, 10.071, 8.626], [1.948, 3.514, 6.992], [6.324, 1.295, 13.21], [4.45, 10.351, 10.223], [2.856, 9.693, 6.222], [0.374, 1.849, 17.865], [8.18, 1.991, 10.773], [3.497, 5.808, 9.304], [6.585, 8.217, 10.961], [10.44, 2.266, 13.888], [8.104, 3.951, 9.193], [0.556, 2.949, 9.184], [3.469, 4.04, 6.942], [10.476, 0.95, 10.92], [7.447, 10.14, 6.969], [0.927, 7.393, 17.379], [6.18, 2.942, 13.181], [3.085, 9.67, 12.407], [1.7, 4.813, 11.73], [0.509, 5.894, 11.837], [3.98, 4.497, 8.447], [5.157, 0.792, 7.8], [2.454, 5.273, 10.385], [8.489, 9.911, 11.669], [3.398, 0.455, 11.286], [7.414, 4.981, 6.906], [8.144, 8.655, 10.704], [9.089, 7.34, 10.758], [9.843, 5.932, 16.767], [5.803, 8.585, 19.884], [7.767, 1.932, 19.464], [9.517, 8.149, 19.813], [4.363, 0.359, 18.032], [8.069, 5.141, 16.712], [5.894, 0.832, 15.828], [1.903, 10.481, 16.162], [5.91, 2.717, 19.96], [2.727, 2.586, 17.609], [2.422, 9.685, 23.579], [5.147, 4.943, 15.674], [2.42, 3.0, 22.053], [1.756, 10.093, 14.146], [5.92, 8.249, 22.059], [0.658, 7.173, 19.416], [4.17, 6.846, 21.573], [2.498, 0.195, 19.63], [9.422, 9.681, 23.583], [7.67, 9.368, 21.766], [2.42, 1.624, 23.526], [9.2, 10.196, 17.142], [6.764, 0.392, 18.973], [4.172, 0.335, 23.15], [3.57, 4.308, 16.887], [7.69, 9.194, 19.153], [2.421, 6.875, 23.528], [0.671, 9.368, 21.763], [0.674, 6.847, 21.572], [9.229, 1.566, 13.1], [0.67, 4.118, 21.76], [5.921, 3.001, 22.053], [7.672, 0.334, 23.152], [2.418, 4.433, 23.58], [7.669, 6.848, 21.572], [2.246, 2.818, 19.955], [4.17, 1.597, 21.569], [7.671, 5.584, 23.152], [0.673, 1.596, 21.567], [9.421, 3.0, 22.053], [9.735, 2.834, 19.885], [5.922, 4.429, 23.582], [0.608, 4.362, 16.598], [4.17, 5.584, 23.154], [7.672, 1.596, 21.568], [4.21, 10.21, 16.09], [0.672, 5.584, 23.151], [9.421, 6.871, 23.526], [0.579, 0.911, 19.708], [4.171, 4.119, 21.765], [2.4, 8.057, 19.895], [9.421, 8.25, 22.057], [3.525, 0.871, 14.622], [4.174, 9.371, 21.762], [9.421, 1.62, 23.522], [2.491, 3.224, 15.186], [2.422, 8.251, 22.056], [3.95, 9.172, 19.231], [0.672, 0.335, 23.149], [5.138, 3.3, 17.656], [4.089, 2.004, 19.187], [9.219, 0.262, 19.725], [5.92, 9.678, 23.587], [3.752, 8.427, 17.342], [9.422, 4.431, 23.58], [7.23, 8.478, 17.422], [6.754, 3.758, 16.323], [8.977, 6.814, 13.199], [0.972, 3.836, 18.642], [5.922, 1.619, 23.52], [7.672, 4.119, 21.763], [5.918, 6.87, 23.528], [3.256, 2.349, 13.677], [9.381, 1.367, 16.896], [10.241, 5.476, 18.798], [2.489, 7.46, 16.361], [4.176, 8.438, 13.432], [2.484, 4.872, 13.177], [9.116, 7.684, 15.665], [3.0, 8.578, 14.844], [1.356, 4.726, 14.764], [5.349, 9.455, 14.272], [2.823, 5.795, 15.528], [8.24, 9.14, 16.172], [2.541, 5.125, 18.395], [7.852, 9.994, 14.691], [1.632, 1.8, 16.323], [4.177, 5.333, 14.104], [3.789, 1.728, 12.126], [0.396, 6.277, 14.889], [4.542, 6.795, 13.285], [10.331, 1.737, 15.444]]}, "structure_after_r2SCAN": {"cell_angstrom": [10.5, 10.5, 29.0], "elements": "Si Si O O O Si O Si Si O O Si O O Si O O O O O O Si O O Si Si Si Si O O O Si O O O O Si O Si O O O O O Si O O O Si O O Si O Si O O Si O O O Si O Si O O O O O Si O Si O Hf O Hf O O O O O O O O O Hf Hf Hf Hf O O O O O O O Hf Hf Hf O O O O O Hf Hf O O O O Hf O Hf O O O Hf O Hf Hf O Hf O O Hf O O O O Hf Hf Hf O Hf O O O O O Hf O Hf O O O Al Al O Ga Al O O O Al O O Al O O Ga Al O O O O", "tags": "11010011101110000100101101000010011000100000001101111100010111110011101111111111112121212122211211222122222122221212212212121221212111212111122211111111111111111111", "positions_angstrom": [[9.417, 6.226, 11.827], [5.764, 7.564, 9.73], [6.332, 1.3, 5.413], [7.143, 3.581, 14.408], [5.314, 8.679, 8.62], [4.929, 1.329, 6.266], [4.678, 3.695, 13.574], [7.847, 3.661, 10.771], [9.029, 1.01, 11.659], [9.841, 3.925, 7.14], [6.49, 3.701, 11.693], [6.486, 0.362, 14.426], [0.068, 3.961, 13.922], [1.359, 10.039, 5.659], [8.41, 9.022, 7.607], [3.289, 8.158, 5.84], [5.456, 6.79, 6.636], [8.74, 4.809, 11.495], [3.045, 9.826, 7.852], [9.927, 9.384, 7.178], [4.536, 6.652, 10.227], [8.284, 3.799, 7.602], [2.28, 1.11, 10.272], [0.319, 8.944, 13.849], [10.483, 0.13, 6.305], [9.982, 7.638, 14.286], [7.74, 1.018, 6.187], [6.879, 6.454, 7.331], [4.402, 2.863, 6.347], [0.426, 1.409, 7.175], [1.389, 1.646, 13.493], [3.821, 6.833, 6.619], [3.861, 0.31, 5.576], [8.137, 2.701, 17.405], [1.259, 3.334, 11.531], [8.003, 7.577, 7.002], [0.567, 2.962, 7.566], [3.082, 6.84, 8.097], [1.038, 2.116, 10.47], [7.867, 2.301, 7.174], [8.279, 9.181, 9.199], [9.19, 0.723, 5.434], [6.716, 6.516, 8.95], [3.444, 5.372, 5.992], [4.472, 10.071, 8.626], [1.948, 3.514, 6.992], [6.35, 1.452, 13.214], [4.436, 10.397, 10.219], [2.856, 9.693, 6.222], [0.432, 2.07, 17.883], [8.167, 2.074, 10.832], [3.497, 5.814, 9.302], [6.577, 8.247, 10.958], [10.454, 2.388, 13.914], [8.104, 3.951, 9.193], [0.556, 2.949, 9.184], [3.469, 4.04, 6.942], [10.466, 1.008, 10.951], [7.447, 10.14, 6.969], [0.992, 7.669, 17.367], [6.182, 3.095, 13.188], [3.119, 9.808, 12.449], [1.685, 4.893, 11.734], [0.5, 5.977, 11.848], [3.98, 4.497, 8.447], [5.157, 0.792, 7.8], [2.422, 5.318, 10.367], [8.453, 9.993, 11.671], [3.423, 0.554, 11.3], [7.414, 4.981, 6.906], [8.129, 8.718, 10.717], [9.089, 7.421, 10.791], [9.879, 6.185, 16.792], [5.911, 8.958, 19.898], [7.825, 2.278, 19.467], [9.636, 8.513, 19.798], [4.442, 0.612, 18.038], [8.103, 5.404, 16.689], [5.956, 0.995, 15.832], [1.935, 10.665, 16.201], [5.987, 3.066, 19.956], [2.782, 2.82, 17.619], [2.514, 10.101, 23.577], [5.175, 5.147, 15.622], [2.511, 3.417, 22.051], [1.784, 10.25, 14.197], [6.011, 8.666, 22.057], [0.743, 7.49, 19.418], [4.262, 7.262, 21.571], [2.645, 0.562, 19.691], [9.513, 10.097, 23.582], [7.761, 9.784, 21.764], [2.511, 2.041, 23.524], [9.121, 10.428, 17.228], [6.861, 0.73, 18.959], [4.264, 0.751, 23.149], [3.615, 4.533, 16.879], [7.809, 9.539, 19.11], [2.512, 7.291, 23.527], [0.762, 9.784, 21.761], [0.765, 7.263, 21.57], [9.258, 1.657, 13.129], [0.762, 4.534, 21.759], [6.012, 3.418, 22.052], [7.763, 0.75, 23.15], [2.51, 4.849, 23.578], [7.76, 7.264, 21.571], [2.327, 3.17, 19.953], [4.261, 2.013, 21.568], [7.762, 6.001, 23.15], [0.764, 2.012, 21.566], [9.512, 3.416, 22.051], [9.845, 3.204, 19.864], [6.013, 4.845, 23.58], [0.607, 4.575, 16.604], [4.262, 6.001, 23.152], [7.763, 2.013, 21.567], [4.266, 10.406, 16.119], [0.763, 6.0, 23.149], [9.512, 7.288, 23.524], [0.687, 1.214, 19.763], [4.262, 4.535, 21.763], [2.45, 8.434, 19.894], [9.512, 8.666, 22.055], [3.556, 1.055, 14.66], [4.265, 9.787, 21.76], [9.512, 2.037, 23.52], [2.494, 3.401, 15.194], [2.513, 8.667, 22.054], [4.056, 9.47, 19.25], [0.763, 0.751, 23.147], [5.199, 3.556, 17.64], [4.153, 2.283, 19.212], [9.314, 0.627, 19.757], [6.011, 10.095, 23.586], [3.835, 8.646, 17.372], [9.513, 4.847, 23.578], [7.268, 8.678, 17.455], [6.796, 4.018, 16.306], [8.987, 6.934, 13.23], [0.995, 4.106, 18.64], [6.013, 2.035, 23.519], [7.763, 4.535, 21.761], [6.009, 7.286, 23.526], [3.262, 2.497, 13.675], [9.421, 1.591, 16.945], [10.311, 5.788, 18.802], [2.573, 7.645, 16.402], [4.206, 8.605, 13.457], [2.483, 4.98, 13.17], [9.175, 7.913, 15.674], [3.057, 8.767, 14.883], [1.341, 4.873, 14.793], [5.39, 9.622, 14.272], [2.838, 5.988, 15.505], [8.254, 9.337, 16.187], [2.587, 5.414, 18.343], [7.898, 10.165, 14.689], [1.686, 1.992, 16.357], [4.173, 5.501, 14.088], [3.806, 1.843, 12.128], [0.402, 6.432, 14.889], [4.535, 6.962, 13.269], [10.361, 1.865, 15.47]]}, "run_times": ["melt and quench of 2 cells with the learned potential PET-MAD, 64 runs (164 atoms): 2,020 to 6,448 s each on 4 vCPUs (AMD EPYC, Intel Xeon).", "r²SCAN relaxation, 128 runs (164 atoms): 102 to 666 s each on 16 vCPUs (AMD EPYC, Intel Xeon).", "HSE06 single point, 4 runs (164 atoms): 408 to 1,128 s each on 16 vCPUs (AMD EPYC, Intel Xeon)."]}